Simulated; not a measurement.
{"material": "amorphous Hf₆₃Al₃₇ oxide", "family": "amorphous high-κ oxides", "design": {"base": "Hf", "second": "Al", "second_percent": 37, "third": null, "third_percent": 0, "fourth": null, "fourth_percent": 0, "nitrogen": 0}, "nominal_atomic_percent": {"Al": 13.14, "Hf": 22.38, "O": 64.48}, "method": "One cell of this glass, which learned potentials quenched from the melt and DFT then relaxed. One cell's values scatter about the glass's. Springs kept the hot anions from pairing. So fast a quench leaves more disorder than a real glass has, and the composition may really crystallise or unmix. VASP then calculated the cells in r²SCAN+rVV10 at one k-point, without spin. A cell counts as relaxed if no force is over 0.15 eV/Å. A learned potential proposes how the ions follow a strain or a field, and directions in which it slides are pinned. That can leave one cell's modulus a fifth too high. The moduli are Voigt's averages, an upper bound. Neighbours are counted within 1.32 times the cation's usual distance to its three nearest anions, and their means are over the cations. The mean bond length averages each kind of bond's median. The formation energy is from the elements' crystals and molecules, whose runs had their own cutoff and k-meshes, with no correction. The electrons' responses are plain r²SCAN's. The spectrum is of independent electrons on a finer mesh, with the empty bands raised by HSE06's shift. Tauc's line is fitted where α is 30,000 to 200,000 per cm, and no gap is given where it ends well below the cells' lowest transitions. The index is at 633 nm, from ε∞ in a finite field, with that spectrum's dispersion.", "check_against_measurements": {"summary": "Against measurements on dense films and bulk glasses of oxides and oxynitrides, this method's mean error, and its root-mean-square error in a change, were: density 1% low and 5% (45 cases); Young's modulus 18% low and 21% (29 cases); index 1% high and 3% (34 cases); dielectric constant κ 3% low and 37% (76 cases); Tauc gap 13% low and 23% (31 cases, and 1 with no value). Over amorphous materials of all sorts, they were 1% high and 2% for 50 bond lengths, and 1% high and 13% for 53 coordination numbers. No formation energy or thermal conductivity was compared.", "properties": {"density": {"bar": "met", "least_change_taken_as_resolved": "12%"}, "Young's modulus": {"bar": "missed, with an error in a change of 21% (23% among films), against a bar of 11% and 64% for predicting no change", "least_change_taken_as_resolved": "26%"}, "refractive index": {"bar": "missed, with an error in a change of 4.1% among films, against a bar of 3.5% and 19% for predicting no change", "least_change_taken_as_resolved": "7%"}, "dielectric constant κ": {"bar": "missed, with an error in a change of 37% (45% among films), against a bar of 15% and 90% for predicting no change", "least_change_taken_as_resolved": "57%"}, "Tauc gap": {"bar": "missed, with an error in a change of 23%, against a bar of 9% and 39% for predicting no change", "least_change_taken_as_resolved": "26%"}, "mean bond length": {"bar": "missed, with an error in a change of 2.7% among films, against a bar of 2% and 22% for predicting no change", "least_change_taken_as_resolved": "4%"}, "mean coordination number": {"bar": "missed, with an error in a change of 13% (15% among films), against a bar of 10% and 69% for predicting no change", "least_change_taken_as_resolved": "17%"}}}, "atoms_in_the_cell": {"Al": 14, "Hf": 23, "O": 67}, "density_g_per_cm3": 7.564, "youngs_modulus_gpa": 138.182, "mean_coordination": 5.703, "mean_bond_length_angstrom": 2.011, "formation_energy_ev_per_atom": -3.543, "static_dielectric_constant": 16.493, "refractive_index": 1.967, "tauc_gap_ev": 5.636, "bulk_modulus_gpa": 131.222, "shear_modulus_gpa": 52.164, "electronic_dielectric_constant": 3.772, "hse06_gap_between_levels_at_gamma_ev": 5.024, "failures": [], "structure_from_the_learned_potential": {"cubic_cell_side_angstrom": 10.702, "positions_angstrom": {"Al": [[9.917, 7.429, 1.567], [9.865, 8.686, 4.485], [6.844, 2.042, 6.556], [6.313, 4.764, 7.741], [0.741, 0.272, 5.13], [6.104, 4.853, 0.459], [7.899, 7.333, 6.731], [7.23, 0.132, 4.772], [7.287, 8.069, 0.625], [8.502, 4.881, 2.78], [4.524, 5.507, 3.086], [1.922, 2.58, 2.406], [4.872, 6.696, 5.587], [10.384, 3.44, 4.527]], "Hf": [[9.615, 1.761, 7.384], [7.872, 2.698, 10.045], [4.445, 10.111, 6.491], [0.274, 0.595, 10.245], [10.228, 8.667, 7.849], [10.602, 5.411, 6.878], [0.924, 5.845, 3.185], [9.679, 1.175, 2.536], [2.919, 6.468, 0.641], [0.676, 3.665, 10.297], [3.762, 0.524, 3.759], [3.027, 5.171, 7.896], [4.484, 3.303, 5.077], [6.704, 2.408, 2.547], [6.76, 9.981, 8.663], [1.864, 8.203, 5.887], [1.427, 9.622, 2.019], [3.987, 2.193, 10.49], [2.544, 1.958, 7.506], [8.496, 6.017, 9.58], [3.152, 9.092, 9.274], [4.984, 9.77, 1.251], [7.08, 7.755, 3.844]], "O": [[6.728, 4.472, 9.467], [6.038, 0.505, 7.171], [2.98, 6.687, 9.294], [9.896, 5.728, 2.066], [10.264, 10.403, 1.192], [4.904, 5.808, 7.346], [5.206, 7.017, 3.728], [1.775, 1.852, 9.52], [8.979, 7.745, 0.136], [3.871, 1.347, 5.878], [7.899, 2.793, 7.854], [3.815, 8.31, 0.363], [5.775, 2.88, 0.439], [0.007, 1.688, 4.305], [4.207, 0.168, 10.401], [3.77, 3.354, 8.864], [2.408, 10.146, 5.1], [1.554, 8.611, 7.932], [0.023, 9.498, 6.002], [7.881, 0.657, 3.223], [3.436, 9.508, 2.585], [6.454, 7.444, 5.856], [7.824, 5.767, 7.589], [3.255, 2.474, 3.67], [1.065, 4.354, 8.369], [8.294, 0.958, 6.092], [7.389, 0.888, 9.514], [0.848, 1.268, 6.7], [6.538, 8.641, 2.089], [6.852, 6.495, 0.06], [9.386, 4.427, 10.198], [7.378, 4.328, 1.561], [10.055, 3.46, 6.365], [5.833, 3.494, 6.655], [5.427, 3.914, 3.264], [1.728, 6.243, 6.628], [0.978, 7.641, 1.589], [8.121, 9.228, 4.957], [0.06, 10.076, 3.604], [1.999, 0.801, 2.49], [5.184, 0.894, 2.247], [6.439, 9.297, 10.479], [2.83, 6.033, 2.705], [0.839, 7.658, 4.271], [3.818, 8.1, 5.976], [7.761, 5.955, 3.887], [4.623, 5.486, 1.144], [2.884, 3.636, 6.452], [9.1, 8.096, 2.947], [8.906, 3.289, 3.453], [4.968, 9.053, 8.224], [10.576, 5.242, 4.844], [10.018, 10.484, 8.635], [5.474, 10.14, 4.681], [1.678, 9.851, 10.585], [4.072, 5.262, 4.902], [1.346, 5.275, 0.442], [1.003, 3.82, 3.252], [3.119, 0.047, 7.949], [10.139, 6.703, 8.557], [6.303, 1.933, 4.727], [0.284, 2.236, 1.124], [9.894, 2.19, 9.394], [2.758, 3.094, 0.953], [8.268, 1.927, 1.173], [9.593, 7.328, 6.177], [8.073, 8.546, 8.033]]}}, "structure_relaxed_by_dft": {"cubic_cell_side_angstrom": 10.684, "positions_angstrom": {"Al": [[9.905, 7.421, 1.541], [9.852, 8.655, 4.469], [6.817, 2.04, 6.555], [6.319, 4.747, 7.721], [0.734, 0.266, 5.135], [6.099, 4.856, 0.47], [7.897, 7.328, 6.707], [7.216, 0.122, 4.774], [7.308, 8.096, 0.638], [8.477, 4.869, 2.782], [4.513, 5.501, 3.08], [1.913, 2.567, 2.399], [4.869, 6.699, 5.583], [10.357, 3.425, 4.535]], "Hf": [[9.572, 1.735, 7.402], [7.857, 2.716, 10.046], [4.429, 10.091, 6.49], [0.281, 0.598, 10.24], [10.224, 8.644, 7.842], [10.576, 5.389, 6.858], [0.908, 5.814, 3.154], [9.661, 1.161, 2.537], [2.905, 6.46, 0.649], [0.663, 3.667, 10.273], [3.756, 0.522, 3.753], [3.03, 5.164, 7.863], [4.464, 3.303, 5.07], [6.689, 2.392, 2.556], [6.765, 9.967, 8.643], [1.853, 8.171, 5.865], [1.433, 9.593, 2.025], [3.964, 2.195, 10.453], [2.523, 1.956, 7.486], [8.468, 6.025, 9.556], [3.143, 9.062, 9.249], [4.974, 9.757, 1.239], [7.06, 7.756, 3.832]], "O": [[6.714, 4.511, 9.457], [6.002, 0.522, 7.186], [2.965, 6.658, 9.281], [9.85, 5.723, 2.046], [10.255, 10.376, 1.195], [4.914, 5.809, 7.332], [5.192, 7.016, 3.714], [1.795, 1.853, 9.515], [8.988, 7.769, 0.102], [3.849, 1.347, 5.871], [7.871, 2.835, 7.838], [3.809, 8.293, 0.366], [5.776, 2.864, 0.392], [0.01, 1.679, 4.304], [4.225, 0.178, 10.366], [3.758, 3.375, 8.833], [2.401, 10.129, 5.089], [1.565, 8.576, 7.912], [0.026, 9.469, 5.991], [7.864, 0.652, 3.226], [3.434, 9.488, 2.587], [6.444, 7.457, 5.846], [7.818, 5.76, 7.558], [3.239, 2.466, 3.665], [1.076, 4.345, 8.357], [8.257, 0.943, 6.098], [7.501, 0.877, 9.441], [0.824, 1.257, 6.703], [6.525, 8.658, 2.09], [6.882, 6.495, 0.135], [9.355, 4.419, 10.169], [7.363, 4.291, 1.563], [10.04, 3.438, 6.369], [5.784, 3.473, 6.664], [5.402, 3.902, 3.249], [1.721, 6.223, 6.594], [0.986, 7.614, 1.567], [8.122, 9.205, 4.955], [0.051, 10.055, 3.6], [1.995, 0.792, 2.48], [5.175, 0.893, 2.245], [6.434, 9.295, 10.456], [2.824, 6.023, 2.71], [0.824, 7.638, 4.238], [3.806, 8.09, 5.97], [7.732, 5.942, 3.89], [4.616, 5.481, 1.143], [2.849, 3.629, 6.419], [9.072, 8.083, 2.918], [8.885, 3.277, 3.455], [4.956, 9.038, 8.217], [10.542, 5.229, 4.822], [10.037, 10.469, 8.614], [5.476, 10.116, 4.685], [1.687, 9.838, 10.576], [4.071, 5.262, 4.904], [1.326, 5.259, 0.482], [0.987, 3.799, 3.246], [3.089, 0.039, 7.937], [10.128, 6.68, 8.542], [6.286, 1.933, 4.723], [0.292, 2.232, 1.121], [9.897, 2.201, 9.38], [2.774, 3.097, 0.967], [8.251, 1.907, 1.169], [9.592, 7.31, 6.164], [8.067, 8.529, 8.021]]}}, "run_times": ["melt and quench on the learned potential PET-MAD-S 1.6 (with VASP's single points, to correct its pressure), 4 runs (96 to 104 atoms): 3,769 to 6,631 s each on 4 vCPUs (AMD EPYC, Intel Xeon).", "r²SCAN+rVV10 relaxation in VASP, 6 runs (96 to 104 atoms): 254 to 632 s each on 16 vCPUs (AMD EPYC, Intel Xeon).", "r²SCAN response to a field in VASP, 4 runs (96 to 104 atoms): 673 to 1,090 s each on 16 vCPUs (AMD EPYC, Intel Xeon).", "r²SCAN+rVV10 force constants in VASP, 4 runs (96 to 104 atoms): 527 to 614 s each on 16 vCPUs (AMD EPYC).", "r²SCAN+rVV10 elastic constants in VASP, 6 runs (96 to 104 atoms): 765 to 1,370 s each on 16 vCPUs (AMD EPYC, Intel Xeon).", "HSE06 levels in VASP, 4 runs (96 to 104 atoms): 129 to 412 s each on 16 vCPUs (AMD EPYC, Intel Xeon).", "r²SCAN optical spectrum in VASP, 4 runs (96 to 104 atoms): 561 to 889 s each on 16 vCPUs (AMD EPYC, Intel Xeon).", "melt and quench on the learned potential PET-MAD-S 1.6, 2 runs (96 to 104 atoms): 3,373 to 3,674 s each on 4 vCPUs (Intel Xeon)."]}